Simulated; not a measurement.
{"formula": "Nb4MnPt5", "space_group": "P4/mmm", "property": "electric field gradients and quadrupole couplings", "method": {"name": "r²SCAN", "program": "dft", "known_error": "These runs use the DFT code's usual PAW data, as the ground state did."}, "notes": ["The gradients are for atoms at rest. Vzz is the tensor's principal value of largest size. A coupling is the size of eQVzz/h, for the isotope's tabulated quadrupole moment Q (Stone, IAEA, INDC(NDS)-0833, 2021). A site's number counts its element's sites in the structure's order.", "Spin–orbit coupling is left out, which can move the gradients at and beside Pt. In our tests it moved some heavy elements' by next to nothing, and Bi's in Bi₂Se₃ by over half.", "The gradients are those of the magnetic state, whose order, uneven filling of the orbitals or slight distortion can give a site a gradient or an asymmetry that the structure's symmetry forbids. Where it makes a site's atoms differ, the largest is given. An NQR line leaves out the hyperfine field of that order, which would split it.", "The remaining notes are on the crystal's structure and ground state.", "r²SCAN can give a metal moments that are too large, or that the real one lacks, and can choose the wrong order."], "caution": "Some of these results are doubtful; see the notes after them.", "structure": {"cell": {"a": 2.812, "c": 20.078}, "sites": [["Nb", "2g", 0, 0, 0.1938], ["Nb", "2g", 0, 0, 0.398], ["Mn", "1a", 0, 0, 0], ["Pt", "1d", 0.5, 0.5, 0.5], ["Pt", "2h", 0.5, 0.5, 0.0937], ["Pt", "2h", 0.5, 0.5, 0.2954]], "relaxed_in": "r²SCAN", "starting_structure": "a calculated one from the Alexandria database"}, "values": {"sites": {"Nb1": {"Vzz_1e21_V_per_m2": 0.09, "asymmetry": 0.0, "isotope": "93Nb", "quadrupole_coupling_size_MHz": 0.714, "highest_NQR_line_MHz": 0.119}, "Nb2": {"Vzz_1e21_V_per_m2": 0.83, "asymmetry": 0.0, "isotope": "93Nb", "quadrupole_coupling_size_MHz": 6.45, "highest_NQR_line_MHz": 1.08}, "Mn": {"Vzz_1e21_V_per_m2": -0.33, "asymmetry": 0.0, "isotope": "55Mn", "quadrupole_coupling_size_MHz": 2.67, "highest_NQR_line_MHz": 0.801}, "Pt1": {"Vzz_1e21_V_per_m2": -13.3, "asymmetry": 0.0, "Vzz_axis": "along c"}, "Pt2": {"Vzz_1e21_V_per_m2": 3.68, "asymmetry": 0.0, "Vzz_axis": "along c"}, "Pt3": {"Vzz_1e21_V_per_m2": -13.5, "asymmetry": 0.0, "Vzz_axis": "along c"}}}, "ground_state": {"method": "r²SCAN", "program": "dft", "energy_above_hull_meV_per_atom": 3, "magnetic_order": "antiferromagnetic"}, "notes_on_the_results": {"notes": ["By Löwdin's projections in the DFT code, Pt1's d orbitals hold 8.82 electrons, and dxy + dx²−y² − (dxz + dyz)/2 − dz² is +0.03, with z along the axis of Vzz; Pt2's d orbitals hold 8.97 electrons, and dxy + dx²−y² − (dxz + dyz)/2 − dz² is −0.02, with z along the axis of Vzz; Pt3's d orbitals hold 8.82 electrons, and dxy + dx²−y² − (dxz + dyz)/2 − dz² is +0.02, with z along the axis of Vzz. These counts move charge from anions to cations, so they compare only between sites with like neighbours, and to about 0.03 electron. A positive imbalance makes Vzz more positive, but uneven p orbitals, which aren't counted, often outweigh it.", "The gradient at Pt1, Pt2 and Pt3 is what is left of large parts that cancel.", "At Nb1, Nb2 and Mn, a coarser mesh of k-points may change the gradient by up to a quarter, or by 0.04 × 10²¹ V/m² where it is small.", "We haven't compared a gradient at Pt1, Pt2 and Pt3 with measurement, so the known error doesn't cover it."]}, "run_times": {"this_property": ["r²SCAN single point with electric field gradients (20 atoms, 576 k-points, spin-polarised): 3.3 min on 16 vCPUs (Intel Xeon).", "r²SCAN single point with electric field gradients on a coarser k-mesh as a check (20 atoms, 324 k-points, spin-polarised): 90 s on 16 vCPUs (Intel Xeon).", "r²SCAN single point (20 atoms, 324 k-points, spin-polarised): 38 s on 16 vCPUs (AMD EPYC).", "Together these used 86 vCPU-minutes."]}}